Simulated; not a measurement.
{"formula": "Y5Pd2Bi", "space_group": "I4/mcm", "property": "plasma frequency and Fermi velocity", "method": {"name": "r²SCAN", "program": "The DFT code and BoltzTraP2 26.3.1", "known_error": "In our tests on 28 metals, its plasma frequencies missed the measured ones by 13% in the median and were mostly too high, most of all in the magnets Fe and FeSn, at 1.7 and 2.6 times the measured."}, "notes": ["BoltzTraP2 interpolated the bands from 851 irreducible k-points. The sums over the Fermi surface are at 300 K, without spin–orbit coupling. The plasma frequency is Drude's, unscreened. All electrons are taken to have one mean free path λ, which isn't calculated. Correlations that make electrons heavier are left out."], "structure": {"cell": {"a": 7.844, "c": 13.674}, "sites": [["Y", "4c", 0, 0, 0], ["Y", "16l", 0.1543, 0.6543, 0.1402], ["Pd", "8h", 0.3629, 0.8629, 0], ["Bi", "4a", 0, 0, 0.25]], "relaxed_in": "r²SCAN", "starting_structure": "a calculated one from the Materials Project"}, "values": {"plasma_frequency_eV": 1.85, "rms_fermi_velocity_1e5_m_per_s": 2.23, "resistivity_times_mean_free_path_1e-16_ohm_m2": 34.6, "lowest_plasma_frequency_eV": 1.82, "highest_plasma_frequency_eV": 1.92, "resistivity_times_mean_free_path_along_best_axis_1e-16_ohm_m2": 32.4, "resistivity_times_mean_free_path_along_worst_axis_1e-16_ohm_m2": 35.8}, "ground_state": {"method": "r²SCAN", "program": "dft", "energy_above_hull_meV_per_atom": 4, "magnetic_order": "none"}, "notes_on_the_results": {"notes": ["The plasma frequency is 1.82 eV in the ab plane and 1.92 along c, with a root mean square of 1.85. On their own k-mesh, these sums have 0.70 states per eV and atom at the Fermi level.", "The resistivity times λ is 35.8 × 10⁻¹⁶ Ω m² in the ab plane and 32.4 along c, with a harmonic mean of 34.6."]}, "run_times": {"this_property": ["r²SCAN single point with band energies, 9 runs (16 atoms, 5×5×5 k-mesh): from 13 s (bands at 27 k-points) to 78 s (bands at 851 k-points) on 16 vCPUs (AMD EPYC), summing to 5.8 min.", "BoltzTraP2, band interpolation and Boltzmann transport, 5 runs (16 atoms, 10 bands): from 3 s (27 irreducible k-points) to 11 s (851 irreducible k-points) on 4 vCPUs (AMD EPYC), summing to 25 s.", "Together these used 94 vCPU-minutes."]}}